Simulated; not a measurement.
{"formula": "La2Ru3Ge5", "space_group": "Ibam", "property": "vacancy", "of": {"defect": "Ge vacancy", "site": ["Ge", "4b", 0.5, 0, 0.25], "charge": 0}, "method": {"name": "r²SCAN supercell, relaxed in a fixed cell", "program": "dft", "known_error": "In 25 pure metals the vacancy's energy was 0.3 eV from the measured one on average and up to 1.1 eV off; no alloy or metallic compound was checked, and of magnetic compounds only two oxides, whose O vacancies were 0.3 and 0.9 eV too high."}, "notes": ["It is in a supercell of 60 atoms that repeats every 10.0 Å.", "In the compound the chemical potential of Ge is at most its element's, and wherever it is lower, the vacancy costs less by as much.", "An element's sites are numbered in the order in which the structure lists them."], "caution": "The crystal's structure or ground state is in some doubt; see the notes after the results.", "structure": {"cell": {"a": 10.03, "b": 12.557, "c": 5.929}, "sites": [["La", "8j", 0.2308, 0.3643, 0], ["Ru", "4a", 0, 0, 0.25], ["Ru", "8j", 0.0946, 0.6451, 0], ["Ge", "4b", 0.5, 0, 0.25], ["Ge", "8g", 0, 0.2117, 0.25], ["Ge", "8j", 0.1669, 0.0925, 0]], "relaxed_in": "r²SCAN", "starting_structure": "a calculated one from the Materials Project"}, "values": {"formation_energy_with_its_atom_put_in_its_element_eV": 1.97, "the_same_with_no_atom_moved_eV": 2.62, "element_as": "Ge (space group Fd-3m)", "change_of_net_moment_muB": 0.0}, "ground_state": {"method": "r²SCAN", "program": "dft", "energy_above_hull_meV_per_atom": 14, "magnetic_order": "none"}, "notes_on_the_results": {"notes": ["Of the sites that DFT relaxed, the cheapest is Ge1.", "Relaxing moves the nearest atoms: 4 Ru by 0.15 Å outwards; 2 Ge by 0.01 Å inwards.", "A learned potential (PET-OMat) gave DFT its first guesses, and found no other low minimum by pushing the atoms around this vacancy. Also relaxed: Ge2, 0.15 eV higher (its largest move is Ru's 0.25 Å); Ge3, 0.72 eV higher (its largest move is La's 0.42 Å). That comparison is only on the relaxation's coarser k-points.", "The remaining notes are on the crystal's structure and ground state.", "Learned potentials relaxed some other structures of this formula and put them higher, and DFT didn't calculate them, so one may still be lower."]}, "run_times": {"this_property": ["The learned potential PET-OMat, relaxations of a supercell with a vacancy (59 atoms, 3 defect positions): 56 s on 16 vCPUs (AMD EPYC).", "r²SCAN relaxation in a fixed cell, 5 runs (16 k-points): from 43 s (59 atoms, 4 steps) to 80 s (59 atoms, 7 steps) on 16 vCPUs, summing to 5.2 min.", "r²SCAN single point, 13 runs: from 25 s (20 atoms, 432 k-points) to 2.6 min (59 atoms, 144 k-points) on 16 vCPUs (AMD EPYC), summing to 16 min.", "r²SCAN single point (20 atoms, 48 k-points): 15 s on 4 vCPUs (AMD EPYC).", "Together these used 5.8 vCPU-hours.", "Its runs, timed or not, include those on the perfect crystal, but not any shared ones behind its element's energy."]}}